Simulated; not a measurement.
{"film": "Mo", "face": "Mo(111)", "precursor": "MoO2Br2", "co_reactants": ["B2H6"], "about": "A calculated cycle of thermal atomic layer deposition (ALD), in growth on one face of the film itself, so it says nothing of nucleation on another material. Its values are calculated, and use a measurement only where they say so. The precursor and the process may never have been tried, and volatility wasn't calculated. * marks an adsorbed species, (g) a gas and (s) a solid. Formulas show which atoms are joined, and no multiple bonds.", "caveat": "In rev-vdW-DF2's tests of this slab with Cl, CO and an adatom, a finer k-mesh than the energies' moved an energy of adsorption by up to 0.03 eV (1.5%), a wider cell (where the site was the same) by 0.010 eV (0.6%), and more held layers by 0.06 eV (3.7%), where the percentages are of those energies' mean size.", "series": ["Thermal ALD on Mo(111) with B2H6, in which the metal's precursor changes", "Thermal ALD on Mo(111) from MoO2Br2, in which the co-reactant changes", "Thermal ALD from MoO2Br2 and B2H6, in which the film or its face changes"], "conditions": "MoO2Br2 at 10 Pa for 2 s, then B2H6 at 100 Pa for 10 s, each followed by 5 s in vacuum. Single BH3 units are in equilibrium with larger molecules, which are taken to land as such units with no barrier.", "method": {"slab": "The slab was cut from the crystal at rev-vdW-DF2's lattice (a = 3.149 Å), and is 9.7 Å thick, with its lowest 50% of atoms held. In rev-vdW-DF2 its surface energy is 8% above that of the lowest face that was tried, (110).", "dft": "Plane-wave PAW DFT in our DFT code. Each adsorbed fragment and each step was calculated alone on a slab about 11 to 14 Å wide. Learned potentials proposed poses and paths, and rev-vdW-DF2 gave the structures and the adsorbates' harmonic vibrations. r²SCAN+rVV10, optB88-vdW and RPBE are single points on those. optB88-vdW is close kin to rev-vdW-DF2, so their agreement shows little. RPBE has no dispersion, and can leave a molecule unbound on those structures, which acts as a false barrier to its landing, so its kinetics means little for bulky precursors.", "network": "The steps were listed by rule: the loss of each ligand, the scissions of small fragments, chosen transfers of H and of ligands, and the ways to volatile products. A step outside that list may be faster. A metal complex or silane that any of our cycles doses is taken only in the pose in which it lands, even where a step makes it on the face. Some have a form that is lower by 0.2 to about 2 eV, so such a step can be far too slow.", "rates": "Harmonic transition-state theory, on the adsorbates' own modes less a saddle's lowest, with those under 50 cm⁻¹ raised to that, and ideal gases with their full entropy. There's no tunnelling, and equivalent paths count once. Diffusion and a molecule's landing in its adsorbed state are assumed to have no barrier. An atom joins or leaves a solid, with no barrier, as a bare adatom. On a flat face a lone one usually lies well above the solid, so the last ligand may leave more easily at a real step or island. A metal atom can also do so with one of the face's O, as at a kink, and in a further run with one halogen. Either can give etching, which may or may not be real. Where DFT's layers of a compound film's own elements, or of Al or Zn, gather into islands, atoms also pass straight between those and the solids, which can speed etching as well as growth, though a step's values are a lone adatom's. Other atoms first have to leave theirs.", "simulation": "Our own mean-field rate equations, with 15 sites a nm² and nothing fitted to measurements, ran from the clean face for up to 100 cycles. Residues can go on building up for thousands, so even a growth that isn't marked as still changing may later fall, or stop. By-products never return, one with a metal, Si or B but no C or H leaves no faster than its vapour pressure in that functional allows (where it isn't also a reactant, and the calculated solids and 100 Pa of O2 can make it up; RPBE's is often many powers of ten above the others', and can give false etching), and the face keeps its structure. In a cycle, residues stay on top and block the face, and a solid that their chemical potentials favour is only noted. The precursor was also run by itself, on the steps that all its cycles on this face share, and once more with its metal's carbides, nitrides, oxides and phosphides free to grow and one atomic layer of the film within reach. Any carbon of its own can also become graphite, with no barrier, in a third such run, and in no other. In those three its own O, and its N except on a nitride, are crowded as its other fragments are. No other solid has a surface of its own, so the model can miss the growth of an oxide that ends a real window. The cycles ended sooner only where they repeated exactly, or were very slow to integrate. Any others are marked as still changing if their deposit varied by over 5% plus 0.005 atoms a nm² in the last 30, unless they swing. A swing's mean can depend on the time steps. Si or B that nothing takes up stays adsorbed, so its dose limits itself by assumption. Bare foreign adatoms that are under 1e-20 a site name no solid, unless the face also holds islands of them, or bare carbon chains.", "crowding": "A fragment's binding weakens as in DFT's layers of it, or of one with the same two or more atoms other than H, and steeply beyond the densest, which a small cell can make too sharp for a large ligand. Any other, and NH3, is raised by the layer's spreading pressure times its van der Waals footprint, and if it's volatile by at most its binding. Any attraction in DFT's layers is left out, unless single atoms gather into islands. A gas with a calculated vapour pressure counts as volatile above 1e-4 Pa, a sharp switch that can itself start or stop the growth. Only this cycle's own layers lend their curves, so another cycle on this face may crowd the same fragment differently. A molecule that may lie on top of the layer takes almost no room, so one that evaporates slowly can pile up past a layer. A metal complex's saddle is raised as its reactants are, and any other by the mean of its two sides. There are no hydrogen bonds between unlike species, so NH3 and H2O are hindered too much. In 5678 of our rev-vdW-DF2 calculations of a fragment or a saddle in a layer of another, made after this rule was chosen, the mean rise was 0.52 eV, and 0.80 eV by this rule, whose mean error was 0.50 eV (77% of the rises' mean size). 40% of those layers were of O, CO, Cl or F, and 75% on pure metals. A full layer can jam, since a step's products need their whole size in it, which can give a false lack of growth. Growth can be very sensitive to those sizes: making one residue 7% smaller cut one cycle's a hundredfold, and giving fragments that differ only in H their own sizes, in place of one, moved some onsets by over 200 K, in several functionals alike. The model also assumes that H crowds only H, that bare metal atoms crowd only each other, that a co-reactant's own O, N, halogen, Si, B, Al or Zn species crowd only each other (but for O beside a halide or oxide precursor), and that all the rest crowd each other. In DFT's layers those groups do crowd each other. The assumption stands in for a real layer's defects and for reactions on top of it, so the groups' amounts can add up to more than a real face holds. One further run has a single group. MoO and MoOH take MoO2's curve, scaled by their footprints. B with one or two H or halogens and no layer of its own is assumed to be crowded as B is, since by its footprint a full layer of B could never leave."}, "checks_against_measurements": ["This model missed our pass mark against published processes (70% of each outcome right, and temperatures within 50 K, better than guessing their median and 75% in order). So did an earlier version, whose cases guided its changes. It ran at its own doses, on flat faces, and is fitted to no case, but wasn't built blind to any. Growth counted, self-limited or not, at any temperature that the paper tried, unless one foreign solid stayed favoured. The figures are rev-vdW-DF2's. Its new cases are too few for a pass. Of 6 processes that grew the metal, it grew it in 3, but all of those are just old cases with one more dose. In 6 that grew an oxide or a nitride, it grew no metal, but nothing else either. For 7 precursors, its temperatures of decomposition were a mean 219 K from the published ones (42% of the absolute temperature; +162 K with its sign), or 120 K (23%; +40 K) if their carbon can become graphite, against 85 K for guessing their median. Many of the published ones are only upper bounds, and one is disputed. On the old cases, which are no test of the changes, it grew the metal in 19 of the 24 that did (RPBE in 4, and rev-vdW-DF2 in 2 if every adsorbate crowds every other), and wrongly in 3 of the 11 that didn't. It was off by 78 K (16%; +58 K) in 18 lowest reported temperatures of growth, against 47 K for guessing, and by 267 K (50%; +255 K) in 8 of decomposition, or 126 K (24%; +37 K) with graphite, against 86 K. Temperatures outside 50 to 650 °C count as those ends, and without graphite 9 of the 15 precursors didn't decompose below 650 °C. Most of the processes that grew the metal burn the ligands of Ru, Rh or Ir, and none confirms the model's growth from a chloride, or of a silicide or an aluminide.", "The model also missed our pass mark on published processes for Co, Cu, Ni, Pt, W and four nitrides, with no silicide or aluminide among them. They were listed beforehand, but the model was then changed after runs on closely related cycles, and a few weren't calculated. In rev-vdW-DF2 it grew the metal in 13 of 15 that did (7 if every adsorbate crowds every other, and 4 in RPBE), though two of those were only a Cu precursor's own decomposition. The count stayed at 13 until more of nitrogen's steps were added, which made it 14, but that came after these results had been seen, so the gain is no test. It grew the metal in just 2 of 12 more that had been set aside as poorer tests. It grew a conducting nitride in 2 of 10 that did, and only from 450 °C. Of 28 that gave an oxide, another nitride or nothing, it wrongly grew the conductor in 11 (4 with that crowding), and nothing in 14. With O₂ or O₃ as the only co-reactant, all 12 processes of Co, Cu, Ni and W really gave oxides, but it gave the metal in 7. It was off by a mean 122 K (23% of the absolute temperature; +89 K with its sign) in 11 lowest reported temperatures of growth, most of all on the nitrides, against 79 K for guessing their median. In 11 temperatures of decomposition, many only bounds and none on Cu or Ni, it was off by 264 K (51%; +264 K), or 135 K (26%; +84 K) with graphite, against 66 K. Those figures count as 650 °C the 2 that didn't grow below that, and the 7 that didn't decompose (1 with graphite).", "Against the tabulated enthalpies of 26 whole reactions of 12 precursors (halides, carbonyls and RuO₄), for each molecule of precursor, the mean absolute error was 1.57 eV (47% of the mean size) in rev-vdW-DF2, 1.59 (47%) in r²SCAN+rVV10, 1.94 (57%) in optB88-vdW and 1.76 (52%) in RPBE. Every one was too far uphill in every method, so the methods' spread doesn't show this error. VASP repeated three of them in all but RPBE, and was a further 0.05 to 0.36 eV uphill (2% to 13% of the error). In rev-vdW-DF2, 93 differences between them of over 0.3 eV (5.1 on average) were 15% off, and 95% had the right sign. So rev-vdW-DF2 missed our pass mark (0.5 eV and 15%). For 3 that burn two precursors' ligands, the mean absolute error was 5.53 eV (8.9% of the mean size) in rev-vdW-DF2, 4.46 (7.1%) in r²SCAN+rVV10, 5.67 (9.1%) in optB88-vdW and 4.88 (7.8%) in RPBE. So rev-vdW-DF2 missed our pass mark (the same).", "Against 15 barriers of small molecules on Ru, Rh, Ir and NiAl, derived from measurements (three are those of functionals that match molecular beams, one of them RPBE), the mean absolute error was 0.41 eV (46% of the mean size) in rev-vdW-DF2, 0.50 (55%) in r²SCAN+rVV10, 0.35 (39%) in optB88-vdW and 0.16 (18%) in RPBE. On average rev-vdW-DF2 put the 7 from the gas 0.56 eV (77%) too low, the 5 splittings on the surface 0.29 eV (31%) too low and the 3 recombinations 0.28 eV (22%) too high. In rev-vdW-DF2, 29 differences between them of over 0.2 eV (0.87 on average) were 58% off, and 86% had the right sign. So rev-vdW-DF2 missed our pass mark (0.2 eV and 25%, with differences under 50% off and 85% right in sign). RPBE met it. Trends between faces are barely tested. No measured case had a halogen, a precursor or a large ligand, or was on Mo or a silicide.", "Against 9 binding energies of H, O and small molecules on Ru, Rh and Ir, derived from measurements, the mean absolute error was 0.33 eV (29% of the mean size) in rev-vdW-DF2, 0.49 (43%) in r²SCAN+rVV10, 0.33 (29%) in optB88-vdW and 0.29 (25%) in RPBE. In rev-vdW-DF2, all of them were too strong. RPBE's error is mostly that of NH₃ and two alkanes, which it binds too weakly or not at all. In rev-vdW-DF2, 7 differences between them of over 0.2 eV (0.61 on average) were 25% off, and 100% had the right sign. So rev-vdW-DF2 missed our pass mark (0.2 eV and 25%, with differences under 50% off and 85% right in sign). Trends between faces are barely tested. No measured case had a halogen, a precursor or a large ligand, or was on Mo or a compound."], "this_network": {"fragments": 40, "steps": {"with a saddle": 39, "with no saddle on their lowest proposed path": 6, "with an estimated top": 9, "dropped, since a fragment of theirs falls apart by itself": 8}, "layers": 8}, "how_steps_are_given": "Each functional's list is the reaction energy and the barrier (electronic, in eV), and log10 of the rate constant per second at 200, 300 and 400 °C. All are for the bare face, and count from reactants that lie apart, so crowding changes them. A rate is the constant times each reactant's coverage, and a landing's is for one site at its dose's pressure. The bonds and the prefactor are rev-vdW-DF2's, and the prefactor goes with the electronic barrier at 300 °C. The lists of fastest steps rank only scissions, chosen transfers and desorption, and not additions or most other reverse steps, which may be faster.", "cycle": {"simulation": "rev-vdW-DF2's at 400 °C", "outcome": "no growth of Mo, with solid B favoured", "route": "A closed route for one unit of film, which doesn't run at any useful rate. It's pieced together from the commonest steps in any of that simulation's cycles, with a preference for taking up a co-reactant and for ordinary by-products.", "net": {"reaction": "MoO2Br2(g) + 5/3 BH3(g) → Mo(s) + 2/3 BBr3(g) + BH2OH(g) + H2O(g)", "electronic energy, and free energy at 200, 300 and 400 °C with each gas at 1 bar, in eV": {"rev-vdW-DF2": [-2.2, -1.89, -1.88, -1.86], "r²SCAN+rVV10": [-2.34, -2.03, -2.02, -2.0], "optB88-vdW": [-1.88, -1.57, -1.55, -1.54], "RPBE": [-1.66, -1.35, -1.34, -1.32]}, "agreement": "The functionals agree on the sign at 300 °C, where they differ by up to 0.68 eV, or 40% of its mean size.", "by_other_methods": {"about": "Enthalpy at 298 K, partly from measurement. The gases and the solid's free atoms are in each method, in Gaussians, with rev-vdW-DF2's vibrations. The atoms condense by their elements' measured enthalpies of sublimation (CRC Handbook, 2000), and a compound forms from its elements in rev-vdW-DF2. It has no spin–orbit coupling, whose lowering of a heavy atom would put deposition further downhill. No rate or simulation uses it. Against the tabulated enthalpies of 12 reductions of gaseous halides and oxides by H₂, the mean absolute error was 0.46 eV (20% of the mean size) in ωB97M-V, 0.55 (23%) in ωB97M(2) and 0.35 (15%) in CCSD(T). So ωB97M-V missed our pass mark (0.5 eV and 15%). On the 26 reactions by which the slabs' methods were checked, the mean absolute error was 0.72 eV (21% of the mean size) in ωB97M-V, 0.85 (25%) in ωB97M(2) and 0.32 (9.4%) in CCSD(T). On the 3 that burn ligands, the mean absolute error was 1.68 eV (2.7% of the mean size) in ωB97M-V, 1.68 (2.7%) in ωB97M(2) and 0.32 (2.1%) in CCSD(T) (on the 1 that gave a value). No scored case had Rh or Ir.", "enthalpy_at_25_°C_eV": {"CCSD(T)": -3.21, "ωB97M-V": -3.79, "ωB97M(2)": -2.71}}}, "doses": [{"dose": "MoO2Br2", "sum": "MoO2Br2(g) + 2/3 B* → MoO2* + 2/3 BBr3(g)", "steps": [{"step": "MoO2Br2(g) → MoO2Br2*", "rev-vdW-DF2": [-6.46, 0.0, 3.7, 3.6, 3.6], "r²SCAN+rVV10": [-7.15, 0.0, 3.7, 3.6, 3.6], "optB88-vdW": [-6.34, 0.0, 3.7, 3.6, 3.6], "RPBE": [-4.53, 0.0, 3.7, 3.6, 3.6]}, {"step": "MoO2Br2* → MoO2Br* + Br*, with no saddle by assumption", "note": "Many starts of MoO2Br2* fell apart as they relaxed on the learned potential PET-MAD, so the simulation lets it split and rejoin with no saddle, beside any path that has one. DFT didn't test that.", "reaction_energy_eV": {"rev-vdW-DF2": -0.59, "r²SCAN+rVV10": -0.67, "optB88-vdW": -0.64, "RPBE": -0.69}}, {"step": "MoO2Br* → MoO2* + Br*", "rev-vdW-DF2": [-0.2, 0.21, 10.3, 10.7, 11.0], "r²SCAN+rVV10": [-0.22, 0.26, 9.8, 10.3, 10.6], "optB88-vdW": [-0.21, 0.18, 10.6, 11.0, 11.2], "RPBE": [-0.15, 0.16, 10.9, 11.2, 11.4], "bonds_at_the_saddle": "Mo–Br 3.65 Å", "log10_prefactor": 12.6}, {"step": "2 Br* + B* → BBr2*", "times": "2/3", "note": "Its lowest proposed path had no saddle. Any further barrier is the height of a pose on that path over the lowest one. In DFT further bonds parted beyond its top. No minimum was found for BBr*, whose pieces stand for it.", "rev-vdW-DF2": [2.48, 2.48, -14.4, -9.8, -6.4], "r²SCAN+rVV10": [2.88, 2.88, -18.6, -13.2, -9.4], "optB88-vdW": [2.42, 2.42, -13.8, -9.2, -6.0], "RPBE": [2.38, 2.38, -13.4, -8.9, -5.7], "log10_prefactor": 12.1}, {"step": "BBr2* + Br* → BBr3*", "times": "2/3", "rev-vdW-DF2": [0.75, 0.75, 3.9, 5.3, 6.3], "r²SCAN+rVV10": [0.82, 0.83, 3.1, 4.6, 5.7], "optB88-vdW": [0.73, 0.73, 4.1, 5.5, 6.4], "RPBE": [0.73, 0.73, 4.1, 5.5, 6.4], "bonds_at_the_saddle": "B–Br 2.37 Å", "log10_prefactor": 11.9}, {"step": "BBr3* → BBr3(g)", "times": "2/3", "rev-vdW-DF2": [3.04, 3.04, -15.4, -10.0, -6.1], "r²SCAN+rVV10": [3.39, 3.39, -19.2, -13.0, -8.8], "optB88-vdW": [3.09, 3.09, -16.0, -10.4, -6.5], "RPBE": [1.93, 1.93, -3.6, -0.2, 2.2], "log10_prefactor": 16.7}]}, {"dose": "B2H6", "sum": "MoO2* + 5/3 BH3(g) → Mo(s) + BH2OH(g) + H2O(g) + 2/3 B*", "steps": [{"step": "MoO2* → MoO* + O*", "rev-vdW-DF2": [0.47, 1.13, 1.3, 3.4, 4.8], "r²SCAN+rVV10": [0.54, 1.25, 0.0, 2.3, 3.9], "optB88-vdW": [0.49, 1.12, 1.4, 3.5, 4.9], "RPBE": [0.42, 0.93, 3.4, 5.1, 6.3], "bonds_at_the_saddle": "Mo–O 2.90 Å", "log10_prefactor": 13.3}, {"step": "BH3(g) → BH3*", "times": "5/3", "rev-vdW-DF2": [-2.84, 0.0, 0.8, 2.4, 3.6], "r²SCAN+rVV10": [-3.1, 0.0, 0.1, 1.9, 3.2], "optB88-vdW": [-2.64, 0.0, 1.4, 2.9, 4.0], "RPBE": [-2.29, 0.0, 1.3, 2.9, 4.0]}, {"step": "MoO* → Mo(s) + O*, as at a kink, with no saddle by assumption", "reaction_energy_eV": {"rev-vdW-DF2": -0.01, "r²SCAN+rVV10": -0.02, "optB88-vdW": 0.01, "RPBE": 0.3}}, {"step": "BH3* → BH2* + H*", "times": "5/3", "rev-vdW-DF2": [-0.24, 0.27, 10.8, 11.2, 11.5], "r²SCAN+rVV10": [-0.31, 0.26, 10.8, 11.3, 11.6], "optB88-vdW": [-0.23, 0.3, 10.4, 10.9, 11.3], "RPBE": [-0.27, 0.27, 10.8, 11.2, 11.5], "bonds_at_the_saddle": "B–H 1.66 Å", "log10_prefactor": 13.6}, {"step": "BH2* → BH* + H*", "times": "5/3", "rev-vdW-DF2": [0.14, 0.47, 8.8, 9.6, 10.2], "r²SCAN+rVV10": [0.1, 0.46, 8.9, 9.6, 10.2], "optB88-vdW": [0.12, 0.49, 8.6, 9.4, 10.0], "RPBE": [0.09, 0.47, 8.7, 9.5, 10.1], "bonds_at_the_saddle": "B–H 1.82 Å", "log10_prefactor": 13.7}, {"step": "BH* → B* + H*", "times": "2/3", "rev-vdW-DF2": [0.05, 0.48, 7.9, 8.6, 9.2], "r²SCAN+rVV10": [-0.05, 0.43, 8.4, 9.1, 9.6], "optB88-vdW": [0.07, 0.53, 7.4, 8.2, 8.8], "RPBE": [0.03, 0.5, 7.6, 8.4, 9.0], "bonds_at_the_saddle": "B–H 1.86 Å", "log10_prefactor": 12.8}, {"step": "H* + O* → OH*", "times": "3", "rev-vdW-DF2": [0.62, 1.49, -1.9, 0.8, 2.7], "r²SCAN+rVV10": [0.64, 1.62, -3.3, -0.3, 1.7], "optB88-vdW": [0.6, 1.54, -2.4, 0.4, 2.3], "RPBE": [0.4, 1.41, -1.1, 1.5, 3.3], "bonds_at_the_saddle": "O–H 1.35 Å", "log10_prefactor": 13.9}, {"step": "BH* + OH* → BHOH*", "rev-vdW-DF2": [0.09, 0.58, 6.1, 7.1, 7.9], "r²SCAN+rVV10": [0.16, 0.63, 5.5, 6.7, 7.5], "optB88-vdW": [0.14, 0.62, 5.6, 6.7, 7.6], "RPBE": [0.16, 0.73, 4.4, 5.8, 6.7], "bonds_at_the_saddle": "B–O 1.98 Å", "log10_prefactor": 12.2}, {"step": "BHOH* + H* → BH2OH*", "rev-vdW-DF2": [0.21, 0.38, 8.7, 9.4, 9.9], "r²SCAN+rVV10": [0.29, 0.44, 8.0, 8.8, 9.4], "optB88-vdW": [0.19, 0.34, 9.1, 9.7, 10.2], "RPBE": [0.26, 0.36, 8.9, 9.5, 10.0], "bonds_at_the_saddle": "B–H 1.72 Å", "log10_prefactor": 12.7}, {"step": "BH2OH* → BH2OH(g)", "rev-vdW-DF2": [1.91, 1.91, -3.1, 0.4, 2.9], "r²SCAN+rVV10": [2.19, 2.19, -6.1, -2.0, 0.8], "optB88-vdW": [1.76, 1.76, -1.5, 1.8, 4.0], "RPBE": [1.16, 1.16, 4.9, 7.0, 8.5], "log10_prefactor": 17.2}, {"step": "2 OH* → H2O* + O*", "rev-vdW-DF2": [0.44, 0.44, 8.8, 9.7, 10.4], "r²SCAN+rVV10": [0.56, 0.56, 7.6, 8.7, 9.5], "optB88-vdW": [0.51, 0.51, 8.1, 9.1, 9.9], "RPBE": [0.54, 0.54, 7.8, 8.9, 9.7], "bonds_at_the_saddle": "O–H 1.13 Å, H–O 1.32 Å", "log10_prefactor": 13.6}, {"step": "H2O* → H2O(g)", "rev-vdW-DF2": [0.77, 0.77, 7.4, 8.6, 9.5], "r²SCAN+rVV10": [0.89, 0.89, 6.1, 7.6, 8.6], "optB88-vdW": [0.77, 0.77, 7.4, 8.7, 9.5], "RPBE": [0.41, 0.41, 11.2, 11.8, 12.2], "log10_prefactor": 15.4}]}]}, "competing_reactions": {"fastest_steps_of_each_reactant_and_ligand": {"MoO2Br2*": [{"step": "MoO2Br2* → MoO2Br* + Br*", "rev-vdW-DF2": [-0.59, 0.07, 11.7, 11.8, 11.9], "r²SCAN+rVV10": [-0.67, 0.08, 11.6, 11.7, 11.8], "optB88-vdW": [-0.64, 0.06, 11.8, 11.9, 12.0], "RPBE": [-0.69, 0.04, 12.0, 12.1, 12.2], "bonds_at_the_saddle": "Mo–Br 3.21 Å", "log10_prefactor": 12.4}, {"step": "MoO2Br2* → MoOBr2* + O*", "rev-vdW-DF2": [0.03, 0.76, 5.0, 6.4, 7.4], "r²SCAN+rVV10": [0.05, 0.85, 4.0, 5.6, 6.7], "optB88-vdW": [-0.01, 0.69, 5.7, 7.0, 7.9], "RPBE": [-0.03, 0.58, 6.8, 7.9, 8.7], "bonds_at_the_saddle": "Mo–O 2.72 Å", "log10_prefactor": 13.1}, {"step": "MoO2Br2* + B* → MoO2Br* + Br* + B*", "note": "Its top isn't a converged saddle, but is held where a learned potential's was. No minimum was found for BBr*, whose pieces stand for it.", "rev-vdW-DF2": [-0.59, 0.9, 2.8, 4.5, 5.6], "r²SCAN+rVV10": [-0.67, 1.06, 1.0, 3.0, 4.4], "optB88-vdW": [-0.64, 0.88, 3.0, 4.6, 5.7], "RPBE": [-0.69, 0.86, 3.2, 4.8, 5.9], "log10_prefactor": 12.3}, {"step": "MoO2Br2* → MoO2Br2(g)", "rev-vdW-DF2": [6.46, 6.46, -49.7, -37.8, -29.6], "r²SCAN+rVV10": [7.15, 7.15, -57.0, -43.9, -34.7], "optB88-vdW": [6.34, 6.34, -48.4, -36.8, -28.7], "RPBE": [4.53, 4.53, -29.1, -20.8, -15.1], "log10_prefactor": 19.0}], "BH3*": [{"step": "BH3* → BH2* + H*", "values": "as above"}, {"step": "BH3* + Br* → BH2* + HBr*", "note": "Its top isn't a converged saddle, but is held where a learned potential's was.", "rev-vdW-DF2": [2.25, 2.33, -10.8, -6.5, -3.5], "r²SCAN+rVV10": [2.47, 2.48, -12.4, -7.9, -4.7], "optB88-vdW": [2.28, 2.39, -11.4, -7.1, -4.0], "RPBE": [2.09, 2.39, -11.5, -7.1, -4.0], "log10_prefactor": 13.9}, {"step": "BH3* → BH3(g)", "rev-vdW-DF2": [2.84, 2.84, -13.5, -8.2, -4.6], "r²SCAN+rVV10": [3.1, 3.1, -16.3, -10.5, -6.5], "optB88-vdW": [2.64, 2.64, -11.3, -6.5, -3.1], "RPBE": [2.29, 2.29, -7.6, -3.4, -0.5], "log10_prefactor": 16.7}]}, "the_precursor_alone": {"about": "One dose and purge of the precursor on the clean face at 400 °C, in rev-vdW-DF2's simulation.", "gases_given_off_less_taken_up_per_nm2": {"MoO2Br2(g)": -10, "MoOBr3(g)": 6.9}, "left_on_each_nm2": {"O*": 4.1, "MoO2*": 2.6, "MoO3*": 1.5, "Mo*": 0.97}, "doubt": "For its gases to leave at 400 °C, the model's crowding has to weaken their binding: MoOBr3's by at least 2.9 eV. On a real face they may stay, or react in another way.", "one_of_its_routes": "MoO2Br2(g) → 2/3 MoOBr3(g) + 1/3 MoO3* + 1/3 O*", "steps": [{"step": "MoO2Br2(g) → MoO2Br2*", "values": "as above"}, {"step": "MoO2Br2* → MoOBr2* + O*", "times": "2/3", "values": "as above"}, {"step": "MoO2Br2* → MoO2Br* + Br*, with no saddle by assumption", "times": "1/3", "values": "as above"}, {"step": "MoO2Br* → MoO2* + Br*", "times": "1/3", "values": "as above"}, {"step": "MoOBr2* + Br* → MoOBr3*", "times": "2/3", "rev-vdW-DF2": [1.8, 1.82, -6.9, -3.5, -1.1], "r²SCAN+rVV10": [1.94, 1.95, -8.3, -4.6, -2.1], "optB88-vdW": [1.73, 1.75, -6.1, -2.8, -0.5], "RPBE": [1.86, 1.87, -7.4, -3.9, -1.5], "bonds_at_the_saddle": "Mo–Br 3.11 Å", "log10_prefactor": 12.5}, {"step": "MoOBr3* → MoOBr3(g)", "times": "2/3", "rev-vdW-DF2": [5.64, 5.64, -40.5, -30.2, -23.0], "r²SCAN+rVV10": [6.11, 6.11, -45.5, -34.3, -26.5], "optB88-vdW": [5.61, 5.61, -40.2, -30.0, -22.8], "RPBE": [3.79, 3.79, -20.8, -14.0, -9.2], "log10_prefactor": 19.4}, {"step": "MoO2* + O* → MoO3*", "times": "1/3", "rev-vdW-DF2": [-0.24, 0.45, 8.1, 8.9, 9.5], "r²SCAN+rVV10": [-0.2, 0.55, 7.1, 8.1, 8.8], "optB88-vdW": [-0.38, 0.4, 8.6, 9.3, 9.9], "RPBE": [-0.85, 0.08, 12.0, 12.2, 12.3], "bonds_at_the_saddle": "Mo–O 3.49 Å", "log10_prefactor": 12.9}]}, "by_thermodynamics": {"about": "Each reactant's most favourable overall reaction by itself or with the film, whatever its rate, among the calculated solids and this network's gases, by rev-vdW-DF2's free energy at 300 °C.", "MoO2Br2": {"reaction": "Mo(s) + MoO2Br2(g) → MoBr2(s) + MoO2(s)", "electronic energy, and free energy at 200, 300 and 400 °C with each gas at 1 bar, in eV": {"rev-vdW-DF2": [-2.51, -1.32, -1.08, -0.85], "r²SCAN+rVV10": [-2.97, -1.77, -1.53, -1.3], "optB88-vdW": [-2.78, -1.59, -1.35, -1.12], "RPBE": [-0.66, 0.54, 0.78, 1.01]}, "agreement": "The functionals disagree on the sign at 300 °C, where they differ by up to 2.31 eV, or 195% of its mean size."}, "B2H6": {"reaction": "2 Mo(s) + B2H6(g) → 2 MoB(s) + 3 H2(g)", "electronic energy, and free energy at 200, 300 and 400 °C with each gas at 1 bar, in eV": {"rev-vdW-DF2": [-2.15, -3.48, -3.68, -3.89], "r²SCAN+rVV10": [-2.09, -3.41, -3.61, -3.82], "optB88-vdW": [-1.77, -3.1, -3.3, -3.51], "RPBE": [-1.76, -3.09, -3.29, -3.5]}, "agreement": "The functionals agree on the sign at 300 °C, where they differ by up to 0.39 eV, or 11% of its mean size."}}, "decomposition_in_the_gas": {"method": "Single points in Gaussian bases in our DFT code, on PBE0-D3(BJ) structures, for the single steps that a search with the learned potential OrbMol-v2 found likeliest. Saddles have transition-state theory's rates, and bonds that break without one a ceiling, from rejoining at every collision. The rates are for 10 Pa of the vapour in 100 Pa of N2, and are forward ones alone, so less is lost where the products rejoin. Surfaces, chains and routes of several steps aren't counted, and can be far faster. Against 5 measured rates of silanes' and aluminium alkyls' eliminations at high pressure, the rates were off by a mean factor of 18.1 in ωB97M-V, 19.8 in PBE0-D3(BJ) and 86.0 in r²SCAN-D4. As free-energy barriers, in ωB97M-V, 8 differences between them of over 0.2 eV (0.68 on average) were 29% off, and 100% had the right sign. So ωB97M-V missed our pass mark (tenfold, with differences under 50% off and 85% right in sign). No transition metal's rate was checked, nor the slowing at low pressure. These rates aren't in the simulation.", "MoO2Br2": {"fastest_at_400_°C": "MoO2Br2 → MoO2Br + Br", "log10 of a ceiling on the calculated channels' forward rate per second at 200, 300 and 400 °C": {"ωB97M-V": [-20.3, -14.4, -10.3], "PBE0-D3(BJ)": [-22.4, -16.1, -11.7], "r²SCAN-D4": [-24.1, -17.5, -12.9], "ωB97M(2)": [-22.9, -16.5, -12.0], "CCSD(T)": [-22.0, -15.8, -11.5]}}, "B2H6": {"fastest_at_400_°C": "BH3 → BH + H2", "doubts": ["These are the rates of the route through single BH3 alone, and neither the vapour's rate nor a ceiling on it: at 300 °C it's mostly oligomers, which may decompose far faster by themselves.", "The splitting of B2H6 isn't counted as decomposition. In ωB97M-V, under 0.1% of the formula units in 10 Pa are single BH3 at 100 °C, and 12.3% at 400 °C. The total lacks their reactions with each other, and the oligomers' own channels."], "log10 of the calculated channels' forward rate per second at 200, 300 and 400 °C": {"ωB97M-V": [-31.9, -23.5, -17.6], "PBE0-D3(BJ)": [-34.6, -25.7, -19.4], "r²SCAN-D4": [-33.9, -25.1, -19.0], "ωB97M(2)": [-32.9, -24.3, -18.2], "CCSD(T)": [-30.6, -22.4, -16.6]}}}}, "simulated_growth": {"about": "Simulated every 25 °C. Growth is the metal's atoms a nm² in the last cycle, and counts from 0.15. It's unlimited, as in chemical vapour deposition, if it's over 30 or if a dose of the precursor by itself still deposits over a quarter as much after 200 to 1,900 s of it, on the shared steps, which lack any traps or routes that this cycle's add. That deposit may then still be changing, by tenfold or more. What one reactant deposits otherwise is named at about that share, and etching is a net loss of the metal. Such rates assume an endless supply of gas. Self-limited growth needn't be saturated, since the cycle may clear the residues that stop a reactant by itself. A window is where growth is self-limited, the metal's share of the deposit is within 9 at.% of the film's, the precursor doesn't go on depositing with its residues, and no foreign solid is named. One is named only if it's favoured at the end of every dose (in unlimited growth, of the precursor's), among the elements and the incomplete set of compounds, nearly all binary, that were calculated. The face also has to hold over one atom a nm² of each of its foreign elements, even if only in whole ligands, so a solid may be favoured within a window too. Of several, the one that gains most for each of its atoms is named, though another may be more stable. All four functionals put every checked deposition from a halide, a carbonyl or RuO4 too far uphill, by about half of its enthalpy's mean size, so a lack of growth, or etching, may be false even where they agree.", "doubt": "MoO2Br leaves as fast as its vapour pressure in the model allows at 525 to 550 °C in r²SCAN+rVV10; 500 to 525 °C in optB88-vdW. That rate is an upper bound, and the pressure can be several powers of ten off, so any etching, onset or end of growth there is unsure. In rev-vdW-DF2 at 250 to 650 °C the cycles leave over 1.5 units of adsorbed oxide on each nm². Its crowding is from DFT's layers, which from 5 or 6 units a nm² are two storeys of linked oxide, so a real face may go on oxidising. Those curves are unsure among O*, and any oxyhalides keep their footprints. Near or below the simulated amounts of B*, DFT's layers rebuild the face or react, so their saturation is unsure, and a real face may go on reacting.", "rev-vdW-DF2": {"outcomes": {"50 to 75 °C": "no growth of Mo, with solid B2O3 favoured", "100 to 250 °C": "no growth of Mo, with solid B6O favoured", "275 to 450 °C": "no growth of Mo, with solid B favoured", "475 to 575 °C": "no growth of Mo, with solid B favoured; the precursor by itself deposits more if its residues can form MoO2", "600 to 650 °C": "etching, with solid B favoured; the precursor by itself deposits more if its residues can form MoO2"}, "°C": [100, 150, 200, 250, 300, 350, 400], "Mo in a cycle": [0, 0, 0, 0, 0, 0, 0], "Mo from the precursor alone": [0, 0, 0, 0, 0, 0, 0], "at_400_°C_where_the_cycles_give_no_growth": {"left_on_each_nm2": {"B*": 25, "MoO2*": 7.6, "O*": 3.6, "Mo*": 0.97}}}, "r²SCAN+rVV10": {"outcomes": {"50 to 100 °C": "no growth of Mo, with solid B2O3 favoured", "125 to 275 °C": "no growth of Mo, with solid B6O favoured", "300 to 550 °C": "no growth of Mo, with solid B favoured", "575 to 600 °C": "etching, with solid B favoured", "625 to 650 °C": "etching, with solid B favoured; the precursor by itself deposits more if its residues can form MoO2"}, "°C": [100, 150, 200, 250, 300, 350, 400], "Mo in a cycle": [0, 0, 0, 0, 0, 0, 0], "Mo from the precursor alone": [0, 0, 0, -0.0071, 0, 0, 0], "at_400_°C_where_the_cycles_give_no_growth": {"left_on_each_nm2": {"B*": 25, "MoO2*": 7.8, "O*": 5.0, "Mo*": 0.56}, "most_limiting_step": "The face is still slowly filling with O, of which the doses remove less than they bring."}}, "optB88-vdW": {"outcomes": {"50 °C": "no growth of Mo, with solid B2O3 favoured", "75 to 325 °C": "no growth of Mo, with solid B6O favoured", "350 to 475 °C": "no growth of Mo, with solid B favoured", "500 to 550 °C": "no growth of Mo, with solid B favoured; the precursor by itself deposits more if its residues can form MoO2", "575 to 650 °C": "etching, with solid B favoured; the precursor by itself deposits more if its residues can form MoO2"}, "°C": [100, 150, 200, 250, 300, 350, 400], "Mo in a cycle": [0, 0, 0, -0.0052, 0, 0, 0], "Mo from the precursor alone": [0, 0, -0.0094, 0, 0, 0, 0], "at_400_°C_where_the_cycles_give_no_growth": {"left_on_each_nm2": {"B*": 24, "MoO2*": 7.9, "O*": 3.9, "Mo*": 1.2}}}, "RPBE": {"outcomes": {"50 °C": "no growth of Mo, with solid B2O3 favoured", "75 to 100 °C": "no growth of Mo, with solid MoB2 favoured", "125 to 225 °C": "no growth of Mo, with solid B6O favoured", "250 to 450 °C": "no growth of Mo, with solid B favoured", "475 to 650 °C": "etching, with solid B favoured"}, "°C": [100, 150, 200, 250, 300, 350, 400], "Mo in a cycle": [0, 0, 0, 0, 0, 0, -0.028], "Mo from the precursor alone": [-0.051, 0, 0, 0, 0, 0, -0.029], "at_400_°C_where_the_cycles_give_no_growth": {"left_on_each_nm2": {"B*": 24, "MoO2Br*": 2.3, "Mo*": 1.9, "O*": 1.2}}}, "rev-vdW-DF2, if every adsorbate crowds every other": {"50 to 175 °C": "no growth of Mo, with solid MoB favoured", "200 to 225 °C": "no growth of Mo, with solid MoB2 favoured", "250 to 375 °C": "no growth of Mo, with solid B2O3 favoured", "400 to 425 °C": "no growth of Mo, with solid MoB favoured", "450 °C": "no growth of Mo, with solid MoB2 favoured", "475 to 650 °C": "no growth of Mo, with solid MoB2 favoured; the precursor by itself deposits more if its residues can form MoO2"}, "rev-vdW-DF2, if a metal atom can join or leave the film with one halogen, as at a kink": {"50 to 75 °C": "no growth of Mo, with solid B2O3 favoured", "100 to 250 °C": "no growth of Mo, with solid B6O favoured", "275 to 450 °C": "no growth of Mo, with solid B favoured", "475 to 575 °C": "no growth of Mo, with solid B favoured; the precursor by itself deposits more if its residues can form MoO2", "600 to 650 °C": "etching, with solid B favoured; the precursor by itself deposits more if its residues can form MoO2"}}, "one_simulated_cycle": {"about": "Cycle 100 of rev-vdW-DF2's simulation at 400 °C, on each nm². Only the largest amounts are given.", "doses": [{"dose": "MoO2Br2", "gases_given_off_less_taken_up": {}, "left_after_its_purge": {"B*": 25, "MoO2*": 7.6, "O*": 3.6, "Mo*": 0.97, "MoO3*": 0.2}}, {"dose": "B2H6", "gases_given_off_less_taken_up": {}, "left_after_its_purge": {"B*": 25, "MoO2*": 7.6, "O*": 3.6, "Mo*": 0.97, "MoO3*": 0.2}}]}, "simulated_window_up_to_400_°C": {"rev-vdW-DF2": "none", "r²SCAN+rVV10": "none", "optB88-vdW": "none", "RPBE": "none", "agreement": "No functional has one.", "rev-vdW-DF2, if every adsorbate crowds every other": "none", "rev-vdW-DF2, if a metal atom can join or leave the film with one halogen, as at a kink": "none"}}